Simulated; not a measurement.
{"formula": "La3Al", "space_group": "P6_3/mmc", "property": "vacancy", "of": {"defect": "Al vacancy", "charge": 0}, "method": {"name": "r²SCAN supercell, relaxed in a fixed cell", "program": "dft", "known_error": "In 25 pure metals the vacancy's energy was 0.3 eV from the measured one on average and up to 1.1 eV off; no alloy or metallic compound was checked, and of magnetic compounds only two oxides, whose O vacancies were 0.3 and 0.9 eV too high."}, "notes": ["It is in a supercell of 48 atoms that repeats every 10.9 Å.", "Its cell was run without spin, so no moment was looked for.", "In the compound the chemical potential of Al is at most its element's, and wherever it is lower, the vacancy costs less by as much."], "caution": "The crystal's structure or ground state is in some doubt; see the notes after the results.", "structure": {"cell": {"a": 7.251, "c": 5.438}, "sites": [["La", "6h", 0.8175, 0.635, 0.25], ["Al", "2c", "1/3", "2/3", 0.25]], "relaxed_in": "r²SCAN", "starting_structure": "a calculated one from the Materials Project"}, "values": {"formation_energy_with_its_atom_put_in_its_element_eV": 2.61, "the_same_with_no_atom_moved_eV": 2.77, "element_as": "fcc Al (space group Fm-3m)", "change_of_net_moment_muB": null}, "ground_state": {"method": "r²SCAN", "program": "dft", "energy_above_hull_meV_per_atom": 0, "magnetic_order": "none"}, "notes_on_the_results": {"notes": ["Relaxing moves the nearest atoms: 12 La by between 0.01 Å inwards and 0.16 Å outwards.", "A learned potential (PET-OMat) gave DFT its first guess, and found no other low minimum by pushing the atoms around this vacancy.", "The remaining notes are on the crystal's structure and ground state.", "Learned potentials relaxed some other structures of this formula and put them higher, and DFT didn't calculate them, so one may still be lower."]}, "run_times": {"this_property": ["The learned potential PET-OMat, relaxations of a supercell with a vacancy (47 atoms, 1 defect position): 21 s on 16 vCPUs (Intel Xeon).", "r²SCAN relaxation in a fixed cell, 2 runs (3×3×3 k-mesh): 90 s (47 atoms, 5 steps) and 95 s (48 atoms, 4 steps) on 16 vCPUs (Intel Xeon).", "r²SCAN single point, 2 runs (8 atoms): 5 s (162 k-points) and 13 s (900 k-points) on 4 vCPUs (AMD EPYC).", "r²SCAN single point, 2 runs (47 atoms): 33 s (3×3×3 k-mesh) and 1.9 min (150 k-points) on 16 vCPUs (Intel Xeon).", "Together these used 95 vCPU-minutes.", "Its runs, timed or not, include those on the perfect crystal, but not any shared ones behind its element's energy."]}}